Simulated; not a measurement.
{"formula": "WMoTe4", "space_group": "Cmm2", "property": "band gap under pressure", "method": {"name": "r²SCAN+rVV10, from cells of slightly less and more volume with the shape and atoms relaxed, at 0 K", "program": "dft", "known_error": "In our tests of r²SCAN on nine mostly stiff crystals without moments, the gap's dE/d ln V was on average 1.0 eV from the measured one and its dE/dP 7 meV per GPa, though a soft crystal's error per GPa can be many times that."}, "notes": ["Its molecules, chains or layers are only weakly bound to one another, so the modulus, and any slope per GPa, is rough.", "The slopes leave out spin–orbit coupling, which can change them.", "The remaining notes are on the crystal's structure and ground state.", "Without spin–orbit coupling, a narrow gap in r²SCAN+rVV10 of a compound of Sb, Te, Hg or Tl can be too wide as well as too narrow.", "With spin–orbit coupling a gap in r²SCAN+rVV10 is usually too narrow, so it needn't be nearer the real one than the gap without."], "caution": "Some of these results are doubtful; see the notes after them.", "structure": {"cell": {"a": 3.553, "b": 14.522, "c": 6.121}, "sites": [["W", "2a", 0, 0, 0], ["Mo", "2b", 0, 0.5, 0.4983], ["Te", "4e", 0, 0.1238, 0.3332], ["Te", "4e", 0, 0.3766, 0.8327]], "relaxed_in": "r²SCAN+rVV10", "starting_structure": "a calculated one from the Open Quantum Materials Database"}, "values": {"gap_slope_with_pressure_meV_per_GPa": null, "gap_slope_with_log_volume_eV": null, "least_direct_gap_slope_with_log_volume_eV": -0.84, "hydrostatic_bulk_modulus_GPa": 30.3}, "ground_state": {"method": "r²SCAN+rVV10", "program": "dft", "energy_above_hull_meV_per_atom": 25, "band_gap_eV": 1.04, "band_gap_with_spin_orbit_eV": 0.85, "magnetic_order": "none"}, "notes_on_the_results": {"notes": ["With 2% less and more volume (steps of 0.02 in ln V), and the shape and atoms relaxed, the pressure changes by +0.68 and −0.53 GPa, which is a bulk modulus of 30.3 GPa. Each 1% of volume changes a by 0.10%, b by 0.74% and c by 0.16%.", "The r²SCAN+rVV10 gap changes by −62 meV when squeezed and by +50 meV when stretched. Those make no single slope, as the top of the valence bands moves to another k-point when stretched. The squeezed side alone gives a dE/d ln V of 3.09 eV and the stretched side 2.50, and neither counts as a result.", "The least direct gap changes by +16 meV when squeezed and by −18 meV when stretched, so its dE/d ln V is −0.84 eV and its dE/dP is 27.8 meV per GPa.", "In this method a strain lowers the structure's energy, so it is mechanically unstable, and these results are for it with its symmetry kept.", "A slope of under 1 eV in the volume is within the method's error, so even its sign is unsure.", "The remaining notes are on the crystal's structure and ground state.", "Another structure of this formula, one from Alexandria in space group Cm, lies 16 meV per atom below the crystal."]}, "run_times": {"this_property": ["r²SCAN+rVV10 relaxation in a fixed cell, 6 runs (6 atoms, 240 k-points): from 7 s (1 step) to 16 s (6 steps) on 16 vCPUs, summing to 69 s.", "r²SCAN+rVV10 single point with band energies, 3 runs (6 atoms, bands at 52 k-points): from 12 s (60 k-points) to 16 s (160 k-points) on 4 vCPUs (AMD EPYC), summing to 41 s.", "Together these used 21 vCPU-minutes."]}}